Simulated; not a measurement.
{"formula": "Na2TlSbF6", "space_group": "R3", "property": "electric field gradients and quadrupole couplings", "method": {"name": "r²SCAN", "program": "dft", "known_error": "In our tests on 74 crystals, 83 quadrupole couplings of various elements lay typically 10% from the measured ones, and within 25% four times in five, though small ones can be far off."}, "notes": ["The gradients are for atoms at rest. Vzz is the tensor's principal value of largest size. A coupling is the size of eQVzz/h, for the isotope's tabulated quadrupole moment Q (Stone, IAEA, INDC(NDS)-0833, 2021). A site's number counts its element's sites in the structure's order.", "Spin–orbit coupling is left out, which can move the gradients at and beside Tl and Sb. In our tests it moved some heavy elements' by next to nothing, and Bi's in Bi₂Se₃ by over half.", "We haven't compared a gradient at Tl with measurement, so the known error doesn't cover it.", "The remaining notes are on the crystal's structure and ground state.", "Without spin–orbit coupling, the gap in r²SCAN of a halide of Tl or Pb is typically about 10% too narrow.", "With spin–orbit coupling a gap in r²SCAN is usually too narrow, so it needn't be nearer the real one than the gap without."], "caution": "The crystal's structure or ground state is in some doubt; see the notes after the results.", "structure": {"cell": {"a": 6.194, "c": 14.801}, "sites": [["Na", "3a", 0, 0, 0], ["Na", "3a", 0, 0, 0.4799], ["Tl", "3a", 0, 0, 0.2486], ["Sb", "3a", 0, 0, 0.6993], ["F", "9b", -0.0344, 0.3495, 0.7261], ["F", "9b", 0.0564, 0.7925, 0.6039]], "relaxed_in": "r²SCAN", "starting_structure": "a calculated one from the Alexandria database"}, "values": {"sites": {"Na1": {"Vzz_1e21_V_per_m2": 1.45, "asymmetry": 0.0, "isotope": "23Na", "quadrupole_coupling_size_MHz": 3.64, "highest_NQR_line_MHz": 1.82}, "Na2": {"Vzz_1e21_V_per_m2": -0.5, "asymmetry": 0.0, "isotope": "23Na", "quadrupole_coupling_size_MHz": 1.27, "highest_NQR_line_MHz": 0.634}, "Tl": {"Vzz_1e21_V_per_m2": -0.47, "asymmetry": 0.0}, "Sb": {"Vzz_1e21_V_per_m2": -25.0, "asymmetry": 0.0, "Vzz_axis": "along c", "isotope": "121Sb", "quadrupole_coupling_size_MHz": 328, "highest_NQR_line_MHz": 98.4}, "F1": {"Vzz_1e21_V_per_m2": 3.86, "asymmetry": 0.55}, "F2": {"Vzz_1e21_V_per_m2": 10.0, "asymmetry": 0.13}}}, "ground_state": {"method": "r²SCAN", "program": "dft", "energy_above_hull_meV_per_atom": 39, "magnetic_order": "none"}, "notes_on_the_results": {"notes": ["By Löwdin's projections, Sb's p orbital along the axis of Vzz holds 0.64 electrons, and the two across it 0.44 each on average. These counts move charge from anions to cations, so they compare only between sites with like neighbours, and to about 0.03 electron. In our tests an imbalance of under 0.2 electron followed the gradient poorly.", "The remaining notes are on the crystal's structure and ground state.", "The crystal's relaxation moved far from the starting structure."]}, "run_times": {"this_property": ["r²SCAN single point with electric field gradients (10 atoms, 6×6×6 k-mesh): 16 s on 4 vCPUs (Intel Xeon).", "r²SCAN single point (10 atoms, 6×6×6 k-mesh): 21 s on 4 vCPUs (Intel Xeon).", "Together these used 2.5 vCPU-minutes."]}}